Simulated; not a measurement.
{"formula": "La3HfBi5", "space_group": "P6_3/mcm", "property": "Bader charges", "method": {"name": "r²SCAN+rVV10, with Bader's analysis of the density", "program": "our DFT code", "known_error": "In our tests on over 100 crystals, our DFT code's and VASP's mean charges of an element differed by 0.01 e in the median, and by about 0.3 e at most, in perchlorates, where our DFT code's match a calculation with all the electrons."}, "notes": ["Sites are numbered by element in the order of the structure's list, and are given only where an element's atoms differ by 0.05 e or more.", "A Bader charge is not an oxidation state: in a salt it's usually smaller, and in an alloy it also counts how the atoms share the space.", "Our own script averages the atoms' charges, and gives any maximum of the density on a bond between two like atoms of a non-metal or metalloid to those atoms.", "Electrons between the atoms, as in an electride, count as an atom's unless the density has a maximum there.", "The values leave out spin–orbit coupling."], "structure": {"cell": {"a": 9.812, "c": 6.507}, "sites": [["La", "6g", 0.3811, 0, 0.25], ["Hf", "2b", 0, 0, 0], ["Bi", "4d", "1/3", "2/3", 0], ["Bi", "6g", 0.7416, 0, 0.25]], "relaxed_in": "r²SCAN+rVV10", "starting_structure": "a measured one from the Crystallography Open Database"}, "values": {"mean_charges_e": {"La": 1.45, "Hf": 1.27, "Bi": -1.12}, "charges_of_unlike_sites_e": {"Bi1": -0.95, "Bi2": -1.24}, "mean_basin_volumes_Å3": {"La": 24.0, "Hf": 17.3, "Bi": 36.4}}, "ground_state": {"method": "r²SCAN+rVV10", "program": "our DFT code", "energy_above_hull_meV_per_atom": 0, "magnetic_order": "none"}, "run_times": {"this_property": ["Our DFT code, r²SCAN+rVV10 single point with Bader charges (18 atoms, 200 k-points): 19 s on 16 vCPUs (AMD EPYC)."]}}